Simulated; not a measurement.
{"formula": "BiCu3O2(SeO3)2Cl", "space_group": "Pmn2_1", "property": "the electronic and static permittivities, Born charges and optical vibrations at Γ", "method": {"name": "the dielectric response, starting from the crystal as relaxed in RPBE", "program": "our DFT code", "run_in": "RPBE", "as_run": ["Our DFT code calculated the response to a field and the vibrations at Γ by perturbation theory in RPBE, for the relaxed crystal, in its magnetic order."], "by_quantity": ["birefringence: RPBE, of the electrons alone, at long wavelengths; in size", "refractive index: RPBE, of the electrons alone, at long wavelengths"], "in_general": "Perturbation theory gives the electronic permittivity and, except in most magnets, the Born charges. Where it can't take the ground state's functional, another stands in. Harmonic vibrations give the ions' part. Against measurements, r²SCAN's electronic permittivity was typically 5% off (HSE06's 2%), at worst 31% high or 66% low, and the top frequency 3%. Across 120 crystals, r²SCAN's static permittivity was typically 4% off below 20, and 21% above. Our DFT code gives the electrons' response and force constants. A repeat uses VASP. Our own scripts take slopes where runs give only forces or Berry phases, impose symmetry and sum rules, find the modes, and apply Gonze and Lee's formulas."}, "notes": ["Our DFT code calculated the response to a field and the vibrations at Γ by perturbation theory in RPBE, for the relaxed crystal, in its magnetic order."], "caution": "Some of these results are doubtful; see the notes after them.", "values": {"electronic_permittivity": 6.02, "static_permittivity": 21.1, "refractive_index": 2.454, "birefringence": 0.655, "lowest_optical_vibration_at_Γ_in_cm⁻¹": 34, "highest_vibration_at_Γ_without_the_longitudinal_shift_in_cm⁻¹": 777, "highest_vibration_at_Γ_with_the_longitudinal_shift_in_cm⁻¹": 777}, "structure": {"cell": {"a": 6.489, "b": 7.834, "c": 9.992}, "sites": [["Bi", "2a", 0, 0.2216, 0], ["Cu", "2a", 0, 0.7995, 0.0014], ["Cu", "4b", 0.2391, 0.0111, 0.2611], ["Se", "2a", 0, 0.6324, 0.6958], ["Se", "2a", 0, 0.6356, 0.3041], ["Cl", "2a", 0, 0.1505, 0.4559], ["O", "2a", 0, 0.6087, 0.8652], ["O", "2a", 0, 0.6098, 0.1344], ["O", "2a", 0, 0.9871, 0.8687], ["O", "2a", 0, 0.9904, 0.1354], ["O", "4b", 0.2094, 0.7681, 0.6647], ["O", "4b", 0.2122, 0.7702, 0.332]], "relaxed_in": "RPBE", "starting_structure": "a measured one from the Crystallography Open Database"}, "notes_on_the_results": {"notes": ["Electronic permittivity ε∞, with the ions held: 6.68 along a, 4.14 along b and 7.24 along c, with a mean of 6.02. Well below the gap and above the vibrations, the mean gives a refractive index of 2.454, and the birefringence is 0.655. Light that passes straight through the layers has indices of 2.584 and 2.691, which differ by 0.107. In RPBE, whose gaps are usually too narrow, the least direct gap is only 0.58 eV, and spin–orbit coupling is left out, so the index and the figures that follow from it may be far off.", "Born charges in e, as means over directions, with their range over an element's sites: Bi +4.43, Cu +1.61 to +1.65, Se +2.61 to +2.69, Cl −1.44, O −1.78 to −1.45.", "Static permittivity, with the ions free and the cell held: 38.9 along a, 6.87 along b and 17.5 along c, with a mean of 21.1. For a field straight across the layers it is 6.87. Of the 15.1 that the ions add to the mean, 6.55 comes from the vibration at 34 cm⁻¹ (kinetic energy 67% Cl and 28% Cu) and 2.20 from that at 71 cm⁻¹ (60% Bi and 24% Cu). The polar vibrations' mean frequency, weighted by what each adds and taken over inverse squares, is 47 cm⁻¹.", "Optical vibrations at Γ, without the longitudinal shift, run from 34 to 777 cm⁻¹, and number 87. The lowest one's kinetic energy is 37% Cl, 34% Cu, 15% O and 13% Se, and the highest one's 87% O and 12% Se. With the field that a long polar wave brings, the highest frequency in any direction is 777 cm⁻¹."], "on_the_method": {"caveats": ["In RPBE, whose gaps are usually too narrow, the least direct gap is only 0.58 eV, and spin–orbit coupling is left out, so the index and the figures that follow from it may be far off."]}}, "run_times": {"this_calculation": ["Our DFT code, RPBE DFPT Γ-point phonons, permittivity and Born charges with their ground state (30 atoms, 72 k-points, 96-point k-mesh for the field's response in a reduced basis, spin-polarised): 5.9 h on 32 vCPUs (Intel Xeon)."]}}